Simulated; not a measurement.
{"formula": "Cu0.75Ag2.25PSe4", "space_group": "Pmn2_1", "property": "random alloy", "of": {"alloy": "(Cu1-xAgx)3PSe4", "x": 0.75}, "method": {"name": "r²SCAN on a special quasirandom cell of 96 atoms, at 0 K and without the entropy of mixing; the gap is HSE06's without spin–orbit coupling, self-consistent on one k-point, plus what a dense mesh adds in the end members, and with degenerate band edges averaged", "program": "The DFT code, and icet 4.0 for the arrangement", "known_error": "In our tests on 80 compounds of Cu or Ag, HSE06 missed the measured gap by 0.35 eV on average, and was usually too narrow."}, "notes": ["A point with no name holds a band edge of an end member, and in the alloy may lie on a valley's slope.", "The distances are means over each shared site's 4 nearest atoms.", "Cu is spread evenly over 2 kinds of site, though real atoms may prefer one.", "The formation energy is relative to fcc Ag, fcc Cu, black P (measured enthalpies usually start from red P or else from white P, which lies higher) and trigonal Se.", "Coordinates of k are in the reciprocal axes of the conventional cell."], "structure": {"cell": {"a": 7.957, "b": 7.065, "c": 6.669}, "sites": [[{"Cu": 0.25, "Ag": 0.75}, "2a", 0, 0.1517, 0], [{"Cu": 0.25, "Ag": 0.75}, "4b", 0.2278, 0.2993, 0.4373], ["P", "2a", 0, 0.8122, 0.4612], ["Se", "2a", 0, 0.0997, 0.5997], ["Se", "2a", 0, 0.8091, 0.1261], ["Se", "4b", 0.2285, 0.653, 0.5646]], "relaxed_in": "r²SCAN", "starting_structure": "one between the relaxed Cu3PSe4 and Ag3PSe4, both begun in the structure of Cu3PSe4, which is a measured one from the Crystallography Open Database"}, "values": {"band_gap_eV": 1.34, "band_gap_with_spin_orbit_eV": 1.33, "gap_type": "direct", "valence_top_at": "Γ", "conduction_bottom_at": "Γ", "gaps_to_the_conduction_edge_at_other_points_eV": {"near k = (0, 0, 0.37)": 1.71}, "bowing_at_this_x_eV": null, "end_members_gaps_in_this_structure_eV": {"Cu3PSe4": 1.07}, "mixing_energy_meV_per_atom": 12.0, "interaction_parameter_eV_per_shared_site": 0.17, "formation_energy_eV_per_atom": -0.16, "density_g_per_cm3": 5.64, "volume_Å3_per_atom": 23.43, "volume_above_vegards_law_percent": 0.4, "mean_nearest_neighbour_distances_Å": {"Cu–Se": 2.44, "Ag–Se": 2.67}}, "ground_state": {"method": "r²SCAN", "program": "dft", "energy_above_hull_meV_per_atom": 17}, "notes_on_the_results": {"notes": ["The bowing has no value, since the end members' structures differ too much. Taken as they stand, the gaps would give 0.43 eV.", "That figure is of the gap at Γ, which is 1.07 eV in Cu3PSe4 and 1.54 in Ag3PSe4.", "In the form that it relaxes to, Ag3PSe4 has a gap of 1.41 eV.", "Ag3PSe4 keeps this space group, but differs much from Cu3PSe4 in its atoms' places or its cell's shape, and the mixing energy and Vegard's law are taken from that form.", "Among measured and predicted phases the hull is of Ag2PSe3 (P2_12_12_1), CuSe (P-3m1), Ag7PSe6 (P2_13) and AgSe2 (Pnnm), and lies 5 meV per atom below those end members.", "The structure is the supercell's average, in Cu3PSe4's symmetry, and the atoms lie up to 0.58 Å from its sites. A learned potential took the relaxation's first steps, and DFT finished it."]}, "run_times": {"this_property": ["r²SCAN single point, 5 runs (16 atoms): from 9 s (36 k-points, light settings) to 77 s (120 k-points) on 4 vCPUs (AMD EPYC), summing to 3.2 min.", "r²SCAN relaxation (16 atoms, 72 k-points, 5 steps): 11 s on 16 vCPUs (AMD EPYC).", "r²SCAN single point with band energies (16 atoms, 72 k-points, bands at 95 k-points): 16 s on 16 vCPUs (AMD EPYC).", "r²SCAN single point with band energies (16 atoms, 72 k-points, bands at 4 k-points): 16 s on 4 vCPUs (AMD EPYC).", "The learned potential PET-MAD, first guess at the structure, which DFT may not use (16 atoms): 76 s on 4 vCPUs (AMD EPYC).", "r²SCAN single point, 7 runs (16 atoms): from 31 s (48 k-points) to 47 s (128 k-points) on 4 vCPUs (AMD EPYC), summing to 4.6 min.", "r²SCAN relaxation, 3 runs: from 19 s (16 atoms, 54 k-points, 6 steps) to 4.2 min (96 atoms, 2×2×2 k-mesh, 7 steps) on 16 vCPUs (AMD EPYC), summing to 5.0 min.", "r²SCAN single point with band energies, 2 runs: 30 s (16 atoms, 72 k-points, bands at 94 k-points) and 40 s (96 atoms, 1 k-point, bands at 3 k-points) on 16 vCPUs (AMD EPYC).", "r²SCAN single point with band energies, 3 runs (16 atoms): from 13 s (6 k-points, bands at 3 k-points) to 36 s (72 k-points, bands at 11 k-points) on 4 vCPUs (AMD EPYC), summing to 63 s.", "The learned potential PET-MAD, relaxations of the shaken end members, with the choice of their supercell (96 atoms): 75 s on 4 vCPUs (AMD EPYC).", "HSE06 single point with band energies, 4 runs (16 atoms, bands at 3 k-points): from 35 s (6 k-points) to 57 s (54 k-points) on 16 vCPUs (AMD EPYC), summing to 3.2 min.", "icet and the learned potential PET-MAD, search for a special quasirandom structure, and its relaxation to start DFT from (96 atoms): 76 s on 4 vCPUs (AMD EPYC).", "r²SCAN+SOC single point with band energies, 2 runs (16 atoms, 6 k-points, bands at 3 k-points): 42 to 47 s each on 4 vCPUs (AMD EPYC).", "HSE06 single point with unfolded bands (96 atoms, 1 k-point, bands at 3 k-points): 39 min on 32 vCPUs (AMD EPYC).", "Together these used 24 vCPU-hours.", "Its runs, timed or not, include those on its pure end members."]}}